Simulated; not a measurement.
{"formula": "KTlTiO3", "space_group": "C2/c", "property": "refractive index and optical absorption", "method": {"name": "r²SCAN by independent particles, moved to HSE06's gap, without excitons, local fields, phonons or spin–orbit coupling", "program": "dft", "known_error": "In our tests on 54 crystals with direct gaps over 1.2 eV, it missed the refractive index measured below the gap by 3% on average, while Abbe numbers were about a quarter too high, and absorption near the edge was often only half the measured."}, "notes": ["If p, d or f levels of Tl form a band edge, spin–orbit coupling mixes them, which can brighten a weak or forbidden transition, though not one that parity forbids, and can shrink the spread between polarisations.", "The onsets share the error of HSE06's gap. In our tests on 25 oxides of early transition metals to which it gave 2 to 4 eV, HSE06 missed the measured gap, mostly an edge of absorption, by 0.4 eV on average, and was usually too wide.", "Coordinates of k are in the reciprocal axes of the conventional cell.", "The remaining notes are on the crystal's structure and ground state.", "In a wide-gap oxide of Ti, V, Nb, Ta, Mo or W, the gap in r²SCAN is typically 0 to 15% below the measured edge of absorption, by our tests.", "With spin–orbit coupling a gap in r²SCAN is usually too narrow, so it needn't be nearer the real one than the gap without."], "caution": "Some of these results are doubtful; see the notes after them.", "structure": {"cell": {"a": 6.392, "b": 12.088, "c": 5.458, "beta": 99.57}, "sites": [["K", "4e", 0, 0.0862, 0.25], ["Tl", "4e", 0, 0.7322, 0.25], ["Ti", "4e", 0, 0.4515, 0.25], ["O", "4e", 0, 0.3037, 0.25], ["O", "8f", 0.1875, 0.4689, 0.9883]], "relaxed_in": "r²SCAN", "starting_structure": "a calculated one from the Alexandria database"}, "values": {"refractive_index_at_long_wavelengths": 2.08, "electronic_permittivity": 4.31, "refractive_index_at_589_nm": 2.15, "refractive_index_at_589_nm_by_polarisation": {"along a": 2.05, "along b": 2.19, "perpendicular to the ab plane": 2.22}, "birefringence_at_long_wavelengths": 0.152, "birefringence_at_589_nm": 0.172, "abbe_number": 19, "onset_of_direct_absorption_at_1_per_μm_eV": 3.99, "onset_above_band_gap_eV": 0.21, "onset_of_direct_absorption_at_10_per_μm_eV": 4.11, "direct_absorption_at_589_nm_per_μm": 0, "efficiency_of_an_ideal_solar_cell_0.5_μm_thick_by_direct_absorption_percent": 0.0}, "ground_state": {"method": "r²SCAN", "program": "dft", "energy_above_hull_meV_per_atom": 57, "magnetic_order": "none"}, "notes_on_the_results": {"notes": ["Every transition is moved up by 0.62 eV, which makes the least direct gap 3.95 eV, as in HSE06. The band gap in HSE06 is 3.78 eV, and without phonons nothing is absorbed between the two.", "The transition across r²SCAN's least direct gap, at the zone-boundary point k = (0.5, 0.5, −0.5), is forbidden or nearly so: its Kane energy 2|p|²/m is under 0.01 eV. The first transition at that point whose mean Kane energy is 1 eV or more lies 0.08 eV higher.", "Some polarisation reaches 1 per μm at 3.97 eV, and at 4.47 eV all of them do, a spread of 0.50 eV. The first polarisation lies at 49° from c and the last along b, 90° apart.", "Up to 11 eV, the mean ε₂, smoothed by 0.1 eV, has 6 peaks, of which the lowest in energy and the most prominent are 5.3 at 5.5 eV, 6.6 at 6.3 eV, 6.6 at 7.0 eV and 3.6 at 9.5 eV.", "Spin–orbit coupling, which is left out, narrows the least direct gap by 0.26 eV, and may move the onsets by as much."]}, "run_times": {"this_property": ["HSE06 single point with band energies (12 atoms, 24 k-points, bands at 5 k-points): 18 s on 16 vCPUs (Intel Xeon).", "r²SCAN single point with independent-particle optics (12 atoms, 80 k-points, 105 bands, k·p interpolation between the k-points): 1.7 min on 4 vCPUs (Intel Xeon).", "r²SCAN single point with independent-particle optics (12 atoms, 80 k-points, 1 k-point for the optics, 31 empty bands): 34 s on 4 vCPUs (Intel Xeon).", "Together these used 14 vCPU-minutes."]}}